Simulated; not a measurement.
{"property": "adsorption energy beyond DFT", "adsorbate": "OH", "adsorbate_name": "hydroxyl radical", "adsorbate_formula": "HO", "surface": "bare Mo(110)", "series": ["Adsorption of the radicals CH3, NH2, OH and F on bare Mo(110), changing the element", "Adsorption of OH on the close-packed faces of bare metals, changing the metal", "Adsorption of OH on the metals, nitrides and oxides that meet in selective deposition, changing the surface"], "definition": "The energy of the slab with one adsorbate, less those of the relaxed clean slab and the free adsorbate, so that a negative one means binding. It has no zero-point, thermal or spin–orbit term.", "slab": "The slab was cut from the bulk crystal, with 4 atomic layers. The lowest 2 are held at the bulk's places. Its cell has 64 Mo, and one adsorbate on one side, which is 0.89 per nm².", "structures": "A value beyond DFT is from single points on r²SCAN+rVV10's lattice and structures, and not at its own minimum. The structure with the adsorbate is the lowest found in which it stays whole, from poses that learned potentials proposed. Its O is bonded to 3 Mo of the surface, in a hollow with no atom of the next layer beneath it.", "methods": {"RPA": "Exact exchange and the RPA's correlation on PBEsol's orbitals, with PAW, cutoffs of 570 eV for the orbitals and 200 eV for the response, and the DFT code's own corrections for that cutoff and for the mesh. It takes the whole slab, without spin, in a cell 22 Å high, with a shifted 2×2 mesh, and the free adsorbate in a box, spin-polarised, with 1 unpaired electron. The slab has Fermi–Dirac smearing of 0.1 eV.", "the functionals": "Plane-wave PAW DFT, with a dipole correction and Gaussian smearing of 0.2 eV, extrapolated to none. r²SCAN+rVV10 relaxed the slabs at a cutoff of 570 eV with a Γ-centred 3×3 mesh. rev-vdW-DF2, vdW-DF2 and RPBE each relaxed the lowest structure and its references again, with no search of its own (so a looser form may be lower in it) and with the slab scaled to its own lattice, at 510 eV (570 for vdW-DF2). The free adsorbate is in a box, at Γ with 0.01 eV of smearing. The DFT code's cutoffs are the middle of a smooth edge, and its single points have its search for lower electronic states. The slab's runs have no spin, and that with the adsorbate was tested for a magnetic state."}, "known_errors": {"beyond DFT": "This sort of face and adsorbate is unchecked against measurements. Against 14 measured energies of H, O, I, CH₃, CO and NO on late transition metals, RPA erred by 0.12 eV (6%) on average, which met our marks; r²SCAN+rVV10 erred by 0.54 eV (27%) in the same cases. In tests of convergence alone, a finer mesh or a higher response cutoff moved the RPA by 0.01 eV (1%) on average.", "the functionals": "Against 21 measured energies of atoms, CH₃, CO and NO on late transition metals, most at a higher coverage than ours, r²SCAN+rVV10 failed our check. It missed them by 0.55 eV on average (23% of their mean), always binding too strongly, and changes between like cases by 0.14 eV (38%). The other methods' errors in the energies were 20% in rev-vdW-DF2, 8% in vdW-DF2 and 8% in RPBE. For CO and NO alone r²SCAN+rVV10's error was 51%, and it put CO on another site on 4 of 5 metals where it is measured on top. Against the RPA on its own structures, on Cu, Ru, Mo and TiN, r²SCAN+rVV10 bound molecules more strongly by 0.42 eV on average (44%, in 38 cases), and atoms and radicals by 0.45 eV (12%, in 17). rev-vdW-DF2 did so by 21% and 13%. In 70 random cases, two searches that were at least as thorough as this one differed by over 0.05 eV in five (by up to 1.2 eV, or about 50%), and in a sixth only one of them found a minimum with the molecule whole. So a lower structure is missed in a few per cent or more. In 25 cases, 1.3 to 2 times the area moved the energy by 0.02 eV on average (1%), and 0.19 at most. On ten metallic faces two more held layers moved CO's and O's energies by 0.06 eV on average (2%), and by 0.13 at most."}, "adsorption_energy_eV": {"RPA": -4.07, "r²SCAN+rVV10": -4.5, "rev-vdW-DF2": -4.51, "vdW-DF2": -4.09, "RPBE": -3.84}, "agreement": "All the methods agree on the sign.", "structure": {"about": "In Å, from the slab's nearest atom, with z along the outward normal.", "cell_ang": [[10.891, 0.0, 0.0], [-3.63, 10.268, 0.0], [0.0, 0.0, 24.0]], "adsorbate": ["O -1.32 0.93 1.40", "H -1.26 0.89 2.36"], "nearest_atoms_of_the_slab": ["Mo 0.00 0.00 0.00", "Mo -1.01 2.64 0.02", "Mo -2.83 0.07 0.02", "Mo -3.79 2.68 -0.03", "Mo -1.89 1.33 -2.14", "Mo 1.75 2.63 -0.04", "Mo -1.89 -2.53 -0.04", "Mo 0.82 1.34 -2.15", "Mo -0.99 -1.22 -2.15", "Mo 2.63 0.06 -0.03"]}, "run_times": ["the RPA on PBEsol's orbitals, in the DFT code, 2 runs (64 to 66 atoms): 167 to 179 s each on one H200.", "the RPA on PBEsol's orbitals, for the free adsorbate, in the DFT code (2 atoms): 11 s on one H200."]}